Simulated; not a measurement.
{"series": "The ions of HfF₄₋ₙ(OH)ₙ, in the gas", "what_changes": "the number of F ligands that OH replaces, n", "about": "These values are gathered from the members' own records, and the series may have further members that aren't given here. A pair of members is compared in the methods that have both. The methods disagree on it if two put it in opposite orders, each by more than any stated margin, and it's otherwise too close to tell if one is within that margin. Signs are counted likewise. A percentage is null where the mean size is within the margin. Agreement between methods doesn't show that they're right.", "quantities": [{"quantity": "the vertical ionisation energy, in eV", "methods_and_checks": ["Single points in PySCF, in a triple-zeta basis with diffuse functions (quadruple zeta for CCSD(T)), on ωB97X-D3(BJ) structures, with a shared spin–orbit shift and, unless the value is vertical, zero-point energy. A member may never have been made. The check that follows covers only the members that are marked as within it. On 24 measured vertical ionisation energies of transition metals' compounds (d⁰ and d¹⁰ halides and oxides, metallocenes and two carbonyls), ωB97M-V is off by a mean of 0.22 eV (2.3%), which passes the limit of 5% that was set beforehand, as do its trends."], "members": [{"member": "HfF4", "note": "ωB97M-V is 0.38 eV from CCSD(T) for this value, so the main value is unsure.", "ωB97M-V": 15.04, "PBE0-D3(BJ)": 14.44, "r²SCAN-D4": 13.82, "B2GP-PLYP-D3(BJ)": 14.96, "CCSD(T)": 15.42}, {"member": "HfF3(OH)", "ωB97M-V": 12.95, "PBE0-D3(BJ)": 12.72, "r²SCAN-D4": 12.42, "B2GP-PLYP-D3(BJ)": 12.99, "CCSD(T)": 13.05}, {"member": "HfF2(OH)2", "ωB97M-V": 12.2, "PBE0-D3(BJ)": 11.78, "r²SCAN-D4": 11.44, "B2GP-PLYP-D3(BJ)": 12.2, "CCSD(T)": 12.35}, {"member": "HfF(OH)3", "ωB97M-V": 11.53, "PBE0-D3(BJ)": 11.03, "r²SCAN-D4": 10.64, "B2GP-PLYP-D3(BJ)": 11.44, "CCSD(T)": 11.7}, {"member": "Hf(OH)4", "ωB97M-V": 11.08, "PBE0-D3(BJ)": 10.52, "r²SCAN-D4": 10.05, "B2GP-PLYP-D3(BJ)": 11.11, "CCSD(T)": 11.25}], "agreement": {"margin": 0.05, "all methods": {"on_each_member's_sign": {"agree": 5, "disagree": 0}, "on_each_pair's_order": {"agree": 10, "disagree": 0}}, "PBE0-D3(BJ) against ωB97M-V": {"on_each_member's_sign": {"agree": 5, "disagree": 0}, "on_each_pair's_order": {"agree": 10, "disagree": 0}, "mean_difference": -0.462, "mean_absolute_difference_as_percent_of_the_mean_size": 3.7, "mean_absolute_difference_in_changes_between_members_as_percent_of_their_mean_size": 9.4}, "r²SCAN-D4 against ωB97M-V": {"on_each_member's_sign": {"agree": 5, "disagree": 0}, "on_each_pair's_order": {"agree": 10, "disagree": 0}, "mean_difference": -0.886, "mean_absolute_difference_as_percent_of_the_mean_size": 7.1, "mean_absolute_difference_in_changes_between_members_as_percent_of_their_mean_size": 17.7}, "B2GP-PLYP-D3(BJ) against ωB97M-V": {"on_each_member's_sign": {"agree": 5, "disagree": 0}, "on_each_pair's_order": {"agree": 10, "disagree": 0}, "mean_difference": -0.02, "mean_absolute_difference_as_percent_of_the_mean_size": 0.4, "mean_absolute_difference_in_changes_between_members_as_percent_of_their_mean_size": 4.0}, "CCSD(T) against ωB97M-V": {"on_each_member's_sign": {"agree": 5, "disagree": 0}, "on_each_pair's_order": {"agree": 10, "disagree": 0}, "mean_difference": 0.194, "mean_absolute_difference_as_percent_of_the_mean_size": 1.5, "mean_absolute_difference_in_changes_between_members_as_percent_of_their_mean_size": 6.2}}}, {"quantity": "the adiabatic ionisation energy, in eV", "methods_and_checks": ["Single points in PySCF, in a triple-zeta basis with diffuse functions (quadruple zeta for CCSD(T)), on ωB97X-D3(BJ) structures, with a shared spin–orbit shift and, unless the value is vertical, zero-point energy. A member may never have been made. Each ion has the lowest form that any start reached. Other isomers weren't searched for, and may lie lower. The check that follows covers only the members that are marked as within it. On 23 measured adiabatic ionisation energies of transition metals' compounds (small oxides, carbonyls, Cp compounds and three monofluorides), ωB97M-V is off by a mean of 0.22 eV (2.9%), which passes the limit of 5% that was set beforehand, as do its trends."], "members": [{"member": "HfF4", "ωB97M-V": 14.04, "PBE0-D3(BJ)": 13.87, "r²SCAN-D4": 13.72, "B2GP-PLYP-D3(BJ)": 14.25, "CCSD(T)": 14.34}, {"member": "HfF3(OH)", "ωB97M-V": 12.0, "PBE0-D3(BJ)": 11.89, "r²SCAN-D4": 11.87, "B2GP-PLYP-D3(BJ)": 12.03, "CCSD(T)": 12.06}, {"member": "HfF2(OH)2", "ωB97M-V": 11.44, "PBE0-D3(BJ)": 11.19, "r²SCAN-D4": 11.05, "B2GP-PLYP-D3(BJ)": 11.51, "CCSD(T)": 11.6}, {"member": "HfF(OH)3", "ωB97M-V": 10.94, "PBE0-D3(BJ)": 10.7, "r²SCAN-D4": 10.56, "B2GP-PLYP-D3(BJ)": 11.01, "CCSD(T)": 11.11}, {"member": "Hf(OH)4", "ωB97M-V": 10.46, "PBE0-D3(BJ)": 10.22, "r²SCAN-D4": 10.09, "B2GP-PLYP-D3(BJ)": 10.53, "CCSD(T)": 10.63}], "agreement": {"margin": 0.05, "all methods": {"on_each_member's_sign": {"agree": 5, "disagree": 0}, "on_each_pair's_order": {"agree": 10, "disagree": 0}}, "PBE0-D3(BJ) against ωB97M-V": {"on_each_member's_sign": {"agree": 5, "disagree": 0}, "on_each_pair's_order": {"agree": 10, "disagree": 0}, "mean_difference": -0.202, "mean_absolute_difference_as_percent_of_the_mean_size": 1.7, "mean_absolute_difference_in_changes_between_members_as_percent_of_their_mean_size": 4.3}, "r²SCAN-D4 against ωB97M-V": {"on_each_member's_sign": {"agree": 5, "disagree": 0}, "on_each_pair's_order": {"agree": 10, "disagree": 0}, "mean_difference": -0.318, "mean_absolute_difference_as_percent_of_the_mean_size": 2.7, "mean_absolute_difference_in_changes_between_members_as_percent_of_their_mean_size": 7.1}, "B2GP-PLYP-D3(BJ) against ωB97M-V": {"on_each_member's_sign": {"agree": 5, "disagree": 0}, "on_each_pair's_order": {"agree": 10, "disagree": 0}, "mean_difference": 0.09, "mean_absolute_difference_as_percent_of_the_mean_size": 0.8, "mean_absolute_difference_in_changes_between_members_as_percent_of_their_mean_size": 4.4}, "CCSD(T) against ωB97M-V": {"on_each_member's_sign": {"agree": 5, "disagree": 0}, "on_each_pair's_order": {"agree": 10, "disagree": 0}, "mean_difference": 0.172, "mean_absolute_difference_as_percent_of_the_mean_size": 1.5, "mean_absolute_difference_in_changes_between_members_as_percent_of_their_mean_size": 6.0}}}, {"quantity": "the adiabatic electron affinity, in eV", "methods_and_checks": ["Single points in PySCF, in a triple-zeta basis with diffuse functions (quadruple zeta for CCSD(T)), on ωB97X-D3(BJ) structures, with a shared spin–orbit shift and, unless the value is vertical, zero-point energy. A member may never have been made. Each ion has the lowest form that any start reached. Other isomers weren't searched for, and may lie lower. The check that follows covers only the members that are marked as within it. On 36 measured adiabatic electron affinities of transition metals' compounds (mostly oxides and carbonyls, with only two halides), ωB97M-V is off by a mean of 0.20 eV (9.8%), which passes the limit of 12% that was set beforehand, as do its trends."], "members": [{"member": "HfF4", "ωB97M-V": 0.38, "PBE0-D3(BJ)": 0.41, "r²SCAN-D4": 0.43, "B2GP-PLYP-D3(BJ)": 0.4, "CCSD(T)": 0.41}, {"member": "HfF3(OH)", "ωB97M-V": 0.0, "PBE0-D3(BJ)": 0.06, "r²SCAN-D4": 0.08, "B2GP-PLYP-D3(BJ)": 0.03, "CCSD(T)": 0.07}, {"member": "HfF2(OH)2", "note": "In ωB97M-V the anion lies above the neutral and a free electron, so it's at best metastable.", "ωB97M-V": -0.3, "PBE0-D3(BJ)": -0.22, "r²SCAN-D4": -0.19, "B2GP-PLYP-D3(BJ)": -0.26, "CCSD(T)": -0.21}, {"member": "HfF(OH)3", "note": "The lowest form found of HfF(OH)3⁻ doesn't hold its electron in ωB97M-V."}, {"member": "Hf(OH)4", "note": "No form of Hf(OH)4⁻ was found that holds its electron and lies less than 1 eV above Hf(OH)4, in ωB97X-D3(BJ) and without zero-point energy."}], "agreement": {"margin": 0.05, "all methods": {"on_each_member's_sign": {"agree": 2, "disagree": 0, "too_close_to_tell": 1}, "on_each_pair's_order": {"agree": 3, "disagree": 0}}, "PBE0-D3(BJ) against ωB97M-V": {"on_each_member's_sign": {"agree": 2, "disagree": 0, "too_close_to_tell": 1}, "on_each_pair's_order": {"agree": 3, "disagree": 0}, "mean_difference": 0.0567, "mean_absolute_difference_as_percent_of_the_mean_size": 25.0, "mean_absolute_difference_in_changes_between_members_as_percent_of_their_mean_size": 7.4}, "r²SCAN-D4 against ωB97M-V": {"on_each_member's_sign": {"agree": 2, "disagree": 0, "too_close_to_tell": 1}, "on_each_pair's_order": {"agree": 3, "disagree": 0}, "mean_difference": 0.08, "mean_absolute_difference_as_percent_of_the_mean_size": 35.3, "mean_absolute_difference_in_changes_between_members_as_percent_of_their_mean_size": 8.8}, "B2GP-PLYP-D3(BJ) against ωB97M-V": {"on_each_member's_sign": {"agree": 2, "disagree": 0, "too_close_to_tell": 1}, "on_each_pair's_order": {"agree": 3, "disagree": 0}, "mean_difference": 0.03, "mean_absolute_difference_as_percent_of_the_mean_size": 13.2, "mean_absolute_difference_in_changes_between_members_as_percent_of_their_mean_size": 2.9}, "CCSD(T) against ωB97M-V": {"on_each_member's_sign": {"agree": 2, "disagree": 0, "too_close_to_tell": 1}, "on_each_pair's_order": {"agree": 3, "disagree": 0}, "mean_difference": 0.0633, "mean_absolute_difference_as_percent_of_the_mean_size": 27.9, "mean_absolute_difference_in_changes_between_members_as_percent_of_their_mean_size": 8.8}}}, {"quantity": "the peak of the total cross section for ionisation by electrons, in Å²", "methods_and_checks": ["The binary-encounter-Bethe (BEB) model, on PySCF's Hartree–Fock orbitals with its threshold moved to DFT's ionisation energy, or on G₀W₀'s levels from ωB97X-D3(BJ). Both have core potentials beyond Ne. On 1 measured peak cross section of a transition metal's compound, BEB on Hartree–Fock's levels is off by 0.30 Å² (2.0%), but that is too few to judge."], "members": [{"member": "HfF4", "BEB on Hartree–Fock's levels": 7.08, "BEB on G₀W₀'s levels": 8.18}, {"member": "HfF3(OH)", "BEB on Hartree–Fock's levels": 7.84, "BEB on G₀W₀'s levels": 9.17}, {"member": "HfF2(OH)2", "BEB on Hartree–Fock's levels": 8.63, "BEB on G₀W₀'s levels": 10.3}, {"member": "HfF(OH)3", "BEB on Hartree–Fock's levels": 9.69, "BEB on G₀W₀'s levels": 11.5}, {"member": "Hf(OH)4", "BEB on Hartree–Fock's levels": 11.1, "BEB on G₀W₀'s levels": 12.8}], "agreement": {"BEB on G₀W₀'s levels against BEB on Hartree–Fock's levels": {"on_each_member's_sign": {"agree": 5, "disagree": 0}, "on_each_pair's_order": {"agree": 10, "disagree": 0}, "mean_difference": 1.52, "mean_absolute_difference_as_percent_of_the_mean_size": 17.2, "mean_absolute_difference_in_changes_between_members_as_percent_of_their_mean_size": 18.1}}}, {"quantity": "the mean static electronic polarisability, in Å³", "methods_and_checks": ["ωB97M-V without its VV10 term, in PySCF, with all electrons in x2c-TZVPPall and diffuse functions. The polarisability is the electronic part alone, from the dipole in small static fields. The check that follows covers only the members that are marked as within it. On 16 measured polarisabilities (of hydrides, halides, three metallocenes and OsO4), ωB97M-V is off by a mean of 0.31 Å³ (3.6%), which passes the limit of 6% that was set beforehand, as do its trends."], "members": [{"member": "HfF4", "ωB97M-V": 5.09}, {"member": "HfF3(OH)", "ωB97M-V": 5.82}, {"member": "HfF2(OH)2", "ωB97M-V": 6.58}, {"member": "HfF(OH)3", "ωB97M-V": 7.37}, {"member": "Hf(OH)4", "ωB97M-V": 8.18}]}]}